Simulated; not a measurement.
{"formula": "Al9Si2O16(BO3)", "space_group": "Cm", "property": "orbital make-up of the electronic states", "method": {"name": "r²SCAN, with Löwdin's projections of the states", "program": "our DFT code", "known_error": "In our tests on 61 crystals, our DFT code and VASP agreed within 0.05 eV on a centre and 1 point on a share nine times in ten, but another choice of orbitals often changes a share by 10 to 60% of itself, and typically moves a centre by 0.1 eV, or by 0.3 for an early metal's d and 0.7 for a metal's p."}, "notes": ["Our DFT code projects the states on free atoms' orbitals, made orthogonal by Löwdin's method, and our own script averages over energy, so counts and shares are approximate.", "A shell's centre is the mean energy of the middle 80% of its filled states, over all its element's atoms, and its marks are the means around their 10% and 90% points. Its count includes its share of the bonds, so a formally empty shell has one too.", "What a shell has below the lowest energy that is counted, as in the 2s bands of N, O and F, is left out, so its count can be short.", "Energies are from the valence-band top, and states are counted down to −12 eV. A shell may have gaps between its marks, so its centre is a mean and needn't be a level. Weight in a distant band can pull a mark far out, and the centre too.", "The shares of the highest filled and the lowest empty state are means over any states that are degenerate with them. Those within 0.3 eV can differ, since a flatter band nearby can outweigh that state.", "The remaining notes are on the crystal's structure and ground state.", "The gap in r²SCAN is typically 20 to 30% too narrow, by our tests."], "caution": "Some of these results are doubtful; see the notes after them.", "structure": {"cell": {"a": 14.981, "b": 5.745, "c": 7.605, "beta": 92.49}, "sites": [["Al", "2a", 0, 0, 0], ["Al", "2a", 0.0448, 0, 0.6464], ["Al", "2a", 0.1971, 0, 0.9845], ["Al", "2a", 0.309, 0, 0.4632], ["Al", "2a", 0.5414, 0, 0.643], ["Al", "4b", 0.1243, 0.2432, 0.3139], ["Al", "4b", 0.3637, 0.2472, 0.7969], ["Si", "2a", 0.4507, 0, 0.1424], ["Si", "2a", 0.6962, 0, 0.9706], ["B", "2a", 0.7701, 0, 0.5111], ["O", "2a", 0.0599, 0, 0.2047], ["O", "2a", 0.0966, 0, 0.8592], ["O", "2a", 0.197, 0, 0.3887], ["O", "2a", 0.2909, 0, 0.8582], ["O", "2a", 0.3799, 0, 0.2914], ["O", "2a", 0.4264, 0, 0.6912], ["O", "2a", 0.5539, 0, 0.2223], ["O", "2a", 0.6158, 0, 0.8258], ["O", "2a", 0.696, 0, 0.4016], ["O", "2a", 0.7934, 0, 0.8804], ["O", "2a", 0.9412, 0, 0.7556], ["O", "4b", 0.0603, 0.2471, 0.5225], ["O", "4b", 0.1942, 0.269, 0.0966], ["O", "4b", 0.308, 0.2905, 0.5681], ["O", "4b", 0.4374, 0.23, 0.0128]], "relaxed_in": "r²SCAN", "starting_structure": "a calculated one from the Materials Project"}, "values": {"filled_shells": {"Al 3p": {"electrons_per_atom": 0.7, "centre_eV": -3.91, "lower_mark_eV": -6.2, "upper_mark_eV": -1.8}, "Si 3p": {"electrons_per_atom": 0.9, "centre_eV": -4.59, "lower_mark_eV": -6.3, "upper_mark_eV": -2.0}, "B 2p": {"electrons_per_atom": 1.0, "centre_eV": -4.96, "lower_mark_eV": -6.8, "upper_mark_eV": -2.5}, "O 2p": {"electrons_per_atom": 5.2, "centre_eV": -2.91, "lower_mark_eV": -6.1, "upper_mark_eV": -0.8}}, "shares_within_0.3_eV_of_the_valence_band_top_percent": {"O 2p": 97, "Al 3p": 1, "the rest": 2}, "shares_within_0.3_eV_of_the_conduction_band_bottom_percent": {"Al 3p": 8, "O 2p": 2, "Si 3p": 1, "B 2p": 1, "the rest": 88}, "shares_of_the_highest_filled_state_percent": {"O 2p": 98, "Al 3p": 1, "the rest": 1}, "shares_of_the_lowest_empty_state_percent": {"Al 3p": 2, "O 2p": 1, "the rest": 97}}, "ground_state": {"method": "r²SCAN", "program": "our DFT code", "energy_above_hull_meV_per_atom": 12, "magnetic_order": "none"}, "notes_on_the_results": {"notes": ["The rest of the states lies in shells that aren't named, such as most elements' outer s, or in no orbital, as between the atoms. At the conduction-band bottom it is so large that the named shells are a poor description."]}, "run_times": {"this_property": ["Our DFT code, r²SCAN single point with density of states (31 atoms, 100 k-points, 968-point k-mesh for the density of states): 2.3 min on 16 vCPUs (AMD EPYC)."]}}